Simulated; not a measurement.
{"formula": "Ba2MnAlS5", "space_group": "Cmc2_1", "property": "magnetic ground state among collinear orders", "method": {"name": "r²SCAN+rVV10", "program": "dft", "known_error": "On insulators without a U in our tests, it told rightly whether a magnet has a net moment or is an antiferromagnet in 124 of 135, missed measured ordered moments by 0.4 μB on average, and gave an order to 9 of 22 that really have none. Its competing phases and elements may have used any of our builds. Put on one zero, their energies agreed within 0.13 meV per atom in nine of ten, but about one magnetic run in fifty ended in another state."}, "notes": ["The moments are spins alone, and a site's is that within a sphere whose radius is about 0.4 of its atom's shortest bond.", "A label such as S1 counts that element's sites, in the structure's order."], "caution": "Some of these results are doubtful; see the notes after them.", "values": {"magnetic_order": "antiferromagnetic", "kind_of_order_is_decided_in_this_method": true, "net_moment_μB_per_formula_unit": 0.0, "site_moments_μB": {"Mn": [3.67, -3.67], "S1": [0.04, -0.04], "S4": [0.06, -0.06]}, "list_of_orders": [{"order": "the ground state's order (spins opposed in none of the Mn–Mn pairs at 3.96 Å, all at 6.73 Å and none at 9.00 Å)", "energy_meV_per_magnetic_atom": -1.3}, {"order": "spins opposed in none of the Mn–Mn pairs at 3.96 Å, half at 6.73 Å and none at 9.00 Å", "energy_meV_per_magnetic_atom": -0.6}, {"order": "spins opposed in none of the Mn–Mn pairs at 3.96 Å, all at 6.73 Å and all at 9.00 Å", "energy_meV_per_magnetic_atom": -0.4}, {"order": "parallel spins", "energy_meV_per_magnetic_atom": 0}, {"order": "spins opposed in all of the Mn–Mn pairs at 3.96 Å, half at 6.73 Å and half at 9.00 Å", "energy_meV_per_magnetic_atom": 22}]}, "structure": {"cell": {"a": 3.962, "b": 17.567, "c": 12.552}, "sites": [["Ba", "4a", 0, 0.119, 0], ["Ba", "4a", 0, 0.137, 0.3768], ["Mn", "4a", 0, 0.2094, 0.6622], ["Al", "4a", 0, 0.4297, 0.2504], ["S", "4a", 0, 0.0652, 0.6504], ["S", "4a", 0, 0.291, 0.0434], ["S", "4a", 0, 0.3105, 0.3117], ["S", "4a", 0, 0.3391, 0.6835], ["S", "4a", 0, 0.5015, 0.3937]], "relaxed_in": "r²SCAN+rVV10", "starting_structure": "a calculated one from the Alexandria database"}, "ground_state": {"method": "r²SCAN+rVV10", "program": "dft", "energy_above_hull_meV_per_atom": 82}, "notes_on_the_results": {"notes": ["By their coarse meshes of k-points, the list's energies can be several meV off.", "Spins are parallel out to 3.96 Å, and opposed in all of the Mn–Mn pairs at 6.73 Å and in none at 7.92 Å. The spins form alternating (001) layers, 6.3 Å apart.", "This is the lowest state found from eight collinear starts. The list's distances and energies, per Mn, are from rougher runs with fewer k-points, on the structure relaxed from parallel spins. With the full k-points, and relaxed only where that promised a gain, this state lies 1.3 meV per Mn below parallel spins. Relaxing this order promised next to no gain, so its structure is the one to which the parallel start relaxed. The list leaves out further states, from +0.4 up.", "Calculated moments can open a gap as narrow as this crystal's in one that is really a metal, as r²SCAN's do in TaSe₂, though a real gap may also be wider."]}}